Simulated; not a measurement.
{"formula": "C17H13BrN4O2S", "space_group": "P-1", "property": "Bader charges", "method": {"name": "r²SCAN+rVV10, with Bader's analysis of the density", "program": "our DFT code", "known_error": "In our tests on over 100 crystals, our DFT code's and VASP's mean charges of an element differed by 0.01 e in the median, and by about 0.3 e at most, in perchlorates, where our DFT code's match a calculation with all the electrons."}, "notes": ["Sites are numbered by element in the order of the structure's list, and are given only where an element's atoms differ by 0.05 e or more.", "A Bader charge is not an oxidation state: in a salt it's usually smaller, and in an alloy it also counts how the atoms share the space.", "Our own script averages the atoms' charges, and gives any maximum of the density on a bond between two like atoms of a non-metal or metalloid to those atoms.", "The remaining notes are on the crystal's structure and ground state.", "In a crystal of molecules, the gap in r²SCAN+rVV10 was typically 35 to 45% narrower than by G₀W₀ in our tests."], "values": {"mean_charges_e": {"C": 0.27, "H": 0.14, "O": -1.24, "N": -1.03, "S": 0.31, "Br": -0.11}, "charges_of_unlike_sites_e": {"C1": -0.02, "C2": -0.03, "C3": -0.02, "C4": -0.05, "C5": -0.03, "C6": 0.03, "C7": 1.48, "C8": -0.02, "C9": -0.03, "C10": -0.12, "C11": 1.53, "C12": 0.02, "C13": 0.02, "C14": 0.37, "C15": 0.46, "C16": -0.01, "C17": 0.97, "H1": 0.05, "H2": 0.12, "H3": 0.08, "H4": 0.04, "H5": 0.03, "H6": 0.46, "H7": 0.09, "H8": 0.12, "H9": 0.06, "H10": 0.08, "H11": 0.54, "H12": 0.09, "H13": 0.07, "N1": -1.3, "N2": -0.72, "N3": -0.72, "N4": -1.37}, "mean_basin_volumes_Å3": {"C": 9.6, "H": 5.6, "O": 16.7, "N": 14.2, "S": 24.1, "Br": 35.7}}, "structure": {"cell": {"a": 3.855, "b": 13.593, "c": 16.243, "alpha": 113.94, "beta": 93.94, "gamma": 93.99}, "sites": [["C", "2i", 0.0088, 0.0156, 0.3078], ["C", "2i", 0.0745, 0.802, 0.5919], ["C", "2i", 0.0854, 0.1814, 0.4805], ["C", "2i", 0.1141, 0.8859, 0.6787], ["C", "2i", 0.1713, 0, 0.38], ["C", "2i", 0.188, 0.3058, 0.0587], ["C", "2i", 0.203, 0.6954, 0.5707], ["C", "2i", 0.2103, 0.0834, 0.4664], ["C", "2i", 0.2402, 0.3356, 0.9878], ["C", "2i", 0.2703, 0.2046, 0.0499], ["C", "2i", 0.3663, 0.5233, 0.6914], ["C", "2i", 0.3744, 0.2662, 0.9097], ["C", "2i", 0.4052, 0.1337, 0.9735], ["C", "2i", 0.4198, 0.5637, 0.6191], ["C", "2i", 0.4294, 0.2957, 0.8346], ["C", "2i", 0.4584, 0.165, 0.9038], ["C", "2i", 0.4739, 0.3696, 0.7255], ["H", "2i", 0.0269, 0.0505, 0.759], ["H", "2i", 0.0805, 0.3593, 0.1185], ["H", "2i", 0.1067, 0.2456, 0.5479], ["H", "2i", 0.1728, 0.4144, 0.9939], ["H", "2i", 0.2546, 0.877, 0.7351], ["H", "2i", 0.2515, 0.7127, 0.7041], ["H", "2i", 0.2626, 0.9223, 0.368], ["H", "2i", 0.2875, 0.5035, 0.5549], ["H", "2i", 0.3341, 0.0725, 0.5235], ["H", "2i", 0.3016, 0.4323, 0.3899], ["H", "2i", 0.4072, 0.6119, 0.3886], ["H", "2i", 0.4328, 0.8885, 0.1559], ["H", "2i", 0.4695, 0.0552, 0.9678], ["O", "2i", 0.2296, 0.5725, 0.7601], ["O", "2i", 0.2287, 0.6313, 0.4914], ["N", "2i", 0.2866, 0.6662, 0.6391], ["N", "2i", 0.4175, 0.7267, 0.3011], ["N", "2i", 0.4431, 0.7679, 0.2386], ["N", "2i", 0.4852, 0.4248, 0.6715], ["S", "2i", 0.3282, 0.4177, 0.8318], ["Br", "2i", 0.1867, 0.1594, 0.1441]], "relaxed_in": "r²SCAN+rVV10", "starting_structure": "a measured one from the Crystallography Open Database"}, "ground_state": {"method": "r²SCAN+rVV10", "program": "our DFT code", "energy_above_hull_meV_per_atom": 257, "magnetic_order": "none"}, "notes_on_the_results": {"notes": ["The remaining notes are on the crystal's structure and ground state.", "Its volume ends 5% smaller than in the measured structure from which it began. The calculation leaves out thermal and zero-point expansion."]}, "run_times": {"this_property": ["Our DFT code, r²SCAN+rVV10 single point with Bader charges (76 atoms, 60 k-points): 66 s on 16 vCPUs (Intel Xeon)."]}}